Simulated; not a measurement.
{"film": "amorphous InGaZnO₄ (cooled at 3 K/ps)", "defect": "an oxygen vacancy", "method": "Plane-wave PAW DFT in VASP 6.6.1, with the potentials In_d, Ga_d_GW, Zn, O and H, at 450 eV, in a periodic amorphous cell of about 72 metal atoms, made self-consistent at the one k-point (¼, ¼, ¼). Each run begins with a rough one in PBEsol, which in a charged cell gives a BRMIX warning, as it starts from neutral atoms. Every run is a single point at a structure that r²SCAN relaxed in our DFT code, in a cell that a learned potential had quenched. A defect's structure is a minimum from a search about one site. It needn't be the lowest there, nor its charge the stable one. The cell has one defect for about 100 O, and a uniform background cancels any charge. Its O are matched to the perfect film's by the least movement, which also names any vacant site, and a distance from the defect is from the nearest of that site and its H. r²SCAN and LAK are meta-GGAs, and HSE06 is a screened hybrid. A shift is a core electron's binding energy, as XPS sees it, less its element's mean in the perfect cell. An initial-state shift has no hole, and is that of the depth of r²SCAN's 1s level, for the metals too. A shift with the hole comes from the cost in total energy of taking an electron from one atom's O 1s, In 3d, Ga 2p or Zn 2p shell and out of the cell, while the valence electrons relax, without spin, and the atoms and the other core electrons are held. That cost less the 1s level's depth is set against its mean over eight O, or two atoms of that metal, drawn at random from the perfect cell, and the difference is added to the initial-state shift. A defect's cell is aligned with the perfect one on the levels of the half of the atoms that lie furthest from the defect. The atoms described are any hydroxyl's O, the nearest metal to any H on metal and, where electrons are trapped, the nearby metal or pair of metals whose spheres gain most s electrons in r²SCAN. Beside an H, those must also match the metals that hold the electrons in our DFT code. If that leaves no O or no metal, the most changed one is added, which is that within 4 Å whose 1s level the defect moves most, up or down. In, Ga and Zn count as bonded to O within 2.65, 2.35 and 2.5 Å, and to H within 2.45, 2.2 and 2.25, and H to O within 1.3.", "film's_making": "The film is modelled by 8 cubic, periodic and stoichiometric cells of 168 atoms, with no surface and no hydrogen of their own. A learned potential cooled each from a melt, at 3 K/ps from 1,900 to 700 K, at no pressure. r²SCAN relaxed the cells to zero pressure, though a cube keeps a shear stress of about 1 GPa, and aged them: it put a vacancy (neutral, and +2) or a proton at each O, or a hydride beside each metal atom, relaxed, undid that and relaxed again, and kept any form that was over 0.04 eV lower with no O–O or metal–metal bond. A wider search can still find lower ones. A sputtered or ALD film isn't made so, and its structure may differ.", "known_errors": "An initial-state shift can have the wrong sign beside a defect: in our first 450 or so defects, r²SCAN's hole added 0.4 to 1.0 eV at a hydroxyl, and took 0.3 to 1.0 eV from a metal with trapped electrons, 0.2 ± 0.1 from a hydride's metal and 0.1 ± 0.2 from an O beside a vacancy. Beside a charged defect that was alone, with no free carriers, the shifts would be roughly 0.2 eV higher for each positive charge and lower for each negative one, which can be 100% of them, and that isn't added. The few drawn atoms leave the zero of the shifts with a hole unsure by about 0.04 eV, or 8% of a shift of 0.5 eV. In five defects' cells, a cutoff of 600 eV or four k-points moved r²SCAN's shifts by at most 0.01 eV, or 2% of their mean size. Between gases, such shifts were within about 5% of those of PySCF with all electrons, though each metal had only two or three gases. No larger cell was tried, and no second code has repeated a film.", "lab_check": "Against hydroxyls' measured O 1s shifts in eight crystalline hydroxides and oxyhydroxides, r²SCAN's were 14% (0.16 eV) off on average, mostly too small, which passes our bar of 25%. LAK's and HSE06's were 12% off. In amorphous InGaZnO₄, ZnGa₂O₄ and ZnAl₂O₄, seven separations of O 1s from a metal's line, less the same in that metal's own oxide, were 92% (0.23 eV) off in r²SCAN, which misses that bar, though the sources themselves scatter by 0.1 to 0.3 eV. The shifts of metal–metal bonds in GaSe and InSe had the right sign and were 33% too small, but are too few for a test. No shift at a vacancy or a hydride was checked.", "series": "XPS shifts: oxygen vacancies in amorphous InGaZnO₄ (cooled at 3 K/ps)", "cell": {"name": "cell 3, site 72", "atoms_with_no_defect": "In24 Ga24 Zn24 O96", "side_Å": 12.85, "film's_density_g/cm³": 5.88}, "charge": "+2", "metals_about_the_vacant_site_in_the_perfect_film": "InGaZn2", "atoms_within_4_Å_of_the_defect_or_described_below,_by_their_numbers_in_this_cell,_xyz_in_Å": "the vacant site: 0.00 0.00 0.00; Zn 51: 0.59 -0.95 -1.92; O 118: -1.99 -0.48 0.93; O 99: 2.12 -0.29 1.27; In 15: 0.47 -1.13 2.19; Ga 43: -0.17 2.41 1.15; O 107: 0.37 1.19 2.54; O 97: -1.55 2.44 0.02; Zn 69: -1.96 -2.21 0.12; O 149: -0.72 -2.42 -1.56; O 142: 2.27 -1.46 -1.29; O 125: -0.25 -2.97 1.16; O 136: 1.47 2.84 0.37; O 143: -0.16 -0.04 -3.35; In 3: -3.30 1.16 0.27; Ga 31: 3.32 -1.15 0.23; Zn 71: 2.54 1.33 2.34; O 77: -3.31 0.54 -1.74; In 17: -1.94 1.10 -3.14; O 88: -1.23 -1.54 3.33; Ga 46: -2.79 -0.52 2.65", "about_this_form": ["The film doesn't go back once this defect is undone, so its changes include a lasting rearrangement."], "atoms": [{"line": "O 1s of atom 149", "is": "the most changed O within 4 Å", "neighbours_(and_how_many_O_each_metal_has)": "Ga at 1.88 Å (4 O), Zn at 2.00 Å (3 O), Zn at 2.10 Å (4 O), In at 2.18 Å (5 O)", "from_the_defect_Å": 2.97, "in_the_perfect_film": "Ga at 1.83 Å (4 O), Zn at 1.93 Å (5 O), In at 2.05 Å (5 O)", "moved_from_there_Å": 0.09, "initial-state_shift_in_r²SCAN_eV": 0.95, "of_which_the_change_from_the_perfect_film_eV": 0.64, "shift_with_the_hole_eV": {"r²SCAN": 0.83, "LAK": 0.84, "HSE06": 0.87}}, {"line": "Zn 2p of atom 51", "is": "the most changed metal within 4 Å", "neighbours": "O at 1.85, 1.87 and 2.00 Å; nearest metal Ga at 3.04 Å", "from_the_defect_Å": 2.22, "in_the_perfect_film": "O at 1.94, 1.99, 2.02 and 2.06 Å; nearest metal Zn at 3.07 Å", "moved_from_there_Å": 1.27, "initial-state_shift_in_r²SCAN_eV": 1.14, "of_which_the_change_from_the_perfect_film_eV": 1.16, "shift_with_the_hole_eV": {"r²SCAN": 1.07, "LAK": 1.05, "HSE06": 1.14}}], "other_atoms_within_4_Å": {"columns": "the atom (and its neighbours), its distance from the defect in Å, its initial-state shift in r²SCAN, and the change in that from the perfect film, in eV", "rows": ["O 118 (InGaZn, was InGaZn2) 2.25 -0.42 0.49", "O 99 (InGaZn) 2.49 -0.01 0.22", "In 15 (5 O, was 6 O) 2.51 0.52 -0.02", "Ga 43 (4 O) 2.67 0.33 0.45", "O 107 (InGa2Zn) 2.83 0.58 0.24", "O 97 (InGaZn) 2.89 -0.18 0.11", "Zn 69 (4 O, was 5 O) 2.96 0.13 0.28", "O 142 (Ga2Zn) 2.99 0.63 0.46", "O 125 (In3Zn, was In4) 3.20 0.50 -0.27", "O 136 (Ga2Zn) 3.23 0.35 0.50", "O 143 (In2Zn) 3.35 0.14 0.58", "In 3 (6 O) 3.51 -0.39 0.00", "Ga 31 (4 O) 3.52 -0.17 0.11", "Zn 71 (4 O) 3.70 0.25 0.11", "O 77 (In3, was In3Zn) 3.77 -0.44 -0.27", "In 17 (4 O, was 5 O) 3.85 -0.01 0.13", "O 88 (In2GaZn) 3.87 0.40 0.09", "Ga 46 (5 O) 3.88 -0.33 0.28"]}, "initial-state_shifts_in_r²SCAN_of_the_cell's_95_O": {"mean_change_from_the_perfect_film_of_the_11_within_4_Å_eV": 0.25, "greatest_eV": {"here": 1.1, "at_the_same_sites_in_the_perfect_film": 1.07}, "number_over_+0.8_eV": {"here": 4, "at_the_same_sites_in_the_perfect_film": 1}}, "rough_addition_to_the_shifts_beside_the_defect_if_it_were_alone,_with_no_background_or_free_carriers,_as_a_point_charge_in_the_film's_calculated_static_permittivity_eV": 0.41, "mean_seconds_for_one_hole_on_16_vCPUs,_with_the_last_two_starting_from_r²SCAN's_orbitals": {"the start in PBEsol": 242, "r²SCAN": 375, "LAK": 374, "HSE06": 2092}, "run_times": ["r²SCAN ground state, with core levels and field gradients, in VASP, 2 runs (167 to 168 atoms): 439 to 847 s each on 16 vCPUs (AMD EPYC, Intel Xeon).", "single points with a core hole in r²SCAN, then LAK, then HSE06, in VASP, 2 runs (167 atoms): 2,387 to 3,782 s each on 16 vCPUs (Intel Xeon).", "LAK ground state, with core levels and field gradients, in VASP (167 atoms): 542 s on 16 vCPUs (Intel Xeon).", "HSE06 ground state, with core levels and field gradients, in VASP (167 atoms): 3,074 s on 16 vCPUs (AMD EPYC)."]}